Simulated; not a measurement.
{"formula": "BaSe", "space_group": "Fm-3m", "property": "the gap in a hybrid made for molecules, with unscreened exchange at long range", "method": {"name": "a long-range corrected hybrid, starting from the crystal as relaxed in r²SCAN+rVV10", "program": "dft", "settings": {"hybrid": "CAM-B3LYP"}, "run_in": "CAM-B3LYP", "as_run": ["The DFT code calculated the crystal as relaxed in r²SCAN+rVV10, with no atom moved, in CAM-B3LYP, which has 19% exact exchange at short range and 65% at long range, with parameters fitted to molecules."], "in_general": "CAM-B3LYP (Yanai et al., 2004) and LC-ωPBE (Vydrov and Scuseria, 2006) lack a crystal's screening. Spin–orbit coupling and zero-point motion are left out. Allowing for those, in our tests CAM-B3LYP's gaps were 1 to 3 eV too wide in semiconductors and main-group oxides, and LC-ωPBE's 4 to 5, reaching 5 and 7 with partly filled d shells. CAM-B3LYP was within about 1 eV in alkali halides and alkaline-earth fluorides. The DFT code gives the levels and the moments. Our own scripts find the band edges, taking levels between the k-mesh's points from a like hybrid of shorter range."}, "notes": ["The DFT code calculated the crystal as relaxed in r²SCAN+rVV10, with no atom moved, in CAM-B3LYP, which has 19% exact exchange at short range and 65% at long range, with parameters fitted to molecules."], "values": {"band_gap_by_CAM-B3LYP_in_eV": 5.56}, "structure": {"cell": {"a": 6.608}, "sites": [["Ba", "4a", 0, 0, 0], ["Se", "4b", 0.5, 0.5, 0.5]], "relaxed_in": "r²SCAN+rVV10", "starting_structure": "a measured one from the Crystallography Open Database"}, "notes_on_the_results": {"notes": ["Band gap (CAM-B3LYP): 5.56 eV, indirect, from Γ to X. The least direct gap is 5.85 eV, at X. r²SCAN+rVV10's own gap is 2.31 eV, and its least direct gap is 2.51 eV."]}, "run_times": {"this_calculation": ["CAM-B3LYP single point (2 atoms, 5×5×5 k-mesh): 4 s on 16 vCPUs (Intel Xeon).", "The DFT code, double-range-separated hybrid single point with band energies (2 atoms, 5×5×5 k-mesh, bands at 2 k-points): 7 s on 16 vCPUs (Intel Xeon).", "Together these used 2.9 vCPU-minutes."]}}